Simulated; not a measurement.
{"formula": "Cs2CuNbSe4", "space_group": "Fddd", "property": "relaxed structure and ground state", "method": {"name": "rVV10", "program": "VASP 6.6.1", "in_general": "The crystal is relaxed with density functional theory in VASP, a plane-wave PAW code, using rVV10, a nonlocal van der Waals functional, with spin. DFT starts from a learned potential's guess (PET-MAD or PET-OMat) where that lies near the starting structure, and from the starting structure too where the guess goes far. A few collinear magnetic orders are tried wherever a moment survives, and the relaxation keeps the starting symmetry unless such an order lowers it. All this is at 0 K, for perfectly ordered crystals, without zero-point energy, spin–orbit coupling or a Hubbard U. VASP gives the energies, forces and stresses, and our own optimiser moves the atoms and the cell, with the stress corrected for the finite cutoff."}, "structure": {"origin_choice": 2, "cell": {"a": 5.845, "b": 14.517, "c": 25.262}, "sites": [["Cs", "16g", 0.125, 0.125, 0.4459], ["Cu", "8a", 0.125, 0.125, 0.125], ["Nb", "8b", 0.125, 0.125, 0.625], ["Se", "32h", 0.1199, 0.278, 0.9307]], "relaxed_in": "rVV10", "starting_structure": "a measured one from the Crystallography Open Database", "before_relaxation": {"space_group": "Fddd", "origin_choice": 2, "cell": {"a": 5.804, "b": 14.486, "c": 25.418}, "sites": [["Cs", "16g", 0.125, 0.125, 0.4469], ["Cu", "8a", 0.125, 0.125, 0.125], ["Nb", "8b", 0.125, 0.125, 0.625], ["Se", "32h", 0.1181, 0.2796, 0.9292]]}}, "values": {"volume_Å3_per_atom": 33.49, "density_g_per_cm3": 4.58, "formation_energy_eV_per_atom": -0.994, "band_gap_eV": 1.59, "least_direct_gap_eV": 1.91, "magnetic_order": "none"}, "measured": ["Measured at 293 K: a = 5.804 Å, b = 14.486 Å and c = 25.418 Å (Rumpf et al., European Journal of Solid State and Inorganic Chemistry 34, 1187, 1997; COD 4030903). The relaxed volume is 0.3% larger. In the measured cell, the relaxed fractional coordinates put every atom within 0.05 Å of its measured place."], "notes_on_the_results": {"notes": ["Relaxed Cs₂CuNbSe₄: space group Fddd, 16 atoms in the primitive cell, 33.49 Å³ per atom, 4.58 g/cm³", "Neighbours: Cs has 8 Se (2 at 3.67, 4 at 3.71 and 2 at 3.89 Å). Cu has 4 Se at 2.49 Å and 2 Nb at 2.92 Å [CuSe₄ tetrahedron]. Nb has 4 Se at 2.45 Å and 2 Cu at 2.92 Å [NbSe₄ tetrahedron]. Se has 1 Nb at 2.45 Å, 1 Cu at 2.49 Å (Nb–Se–Cu 73°) and 4 Cs (1 at 3.67, 2 at 3.71 and 1 at 3.89 Å).", "Formation energy: −0.994 eV per atom, from bcc Cs (space group Im-3m), fcc Cu (space group Fm-3m), bcc Nb (space group Im-3m) and trigonal Se (space group P3_121).", "Magnetism: no moments survive from a start with parallel spins.", "Band gap (rVV10): 1.59 eV, indirect, from a point near k = (0.6, 0, 0) to Γ. The least direct gap is 1.91 eV, at a point near k = (0.51, 0, 0). Here k is in the reciprocal axes of the conventional cell."]}, "run_times": {"this_calculation": ["VASP, rVV10 single point, 2 runs (16 atoms): 94 s (40 k-points) and 2.5 min (12 k-points, spin-polarised, light settings) on 32 vCPUs (AMD EPYC).", "The learned potential PET-OMat, finite-difference Hessian to precondition DFT's relaxation (16 atoms): 10 s on 4 vCPUs (AMD EPYC).", "VASP, rVV10 relaxation (16 atoms, 12 k-points, 6 steps): 10 min on 32 vCPUs (Intel Xeon).", "VASP, rVV10 single point with band energies (16 atoms, 20 k-points, bands at 87 k-points): 3.8 min on 32 vCPUs (AMD EPYC).", "Together these used 9.5 vCPU-hours."]}}